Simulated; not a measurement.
{"formula": "K3Sr2WO6", "space_group": "P-1", "property": "effective masses", "method": {"name": "r²SCAN+U without spin–orbit coupling or phonons, as the bare bands' conductivity masses, averaged over each edge's carriers at 300 K", "program": "The DFT code and BoltzTraP2 26.3.1"}, "notes": ["A carrier's mass is the harmonic mean over directions.", "The distance to the next band is the least at one k-point, among the states within 0.1 eV of the edge.", "A density-of-states mass is that of one band with both spins which would hold as many carriers.", "Spin–orbit coupling on its heavy atoms can change the masses markedly.", "The moments are held in their order, which a real crystal may have lost at 300 K. Another order, even of nearly the same energy, can halve or double a heavy mass.", "Values are capped at 50 mₑ. A heavier mass is only rough, and the interpolation's noise can make it far too light.", "These masses can depend strongly on the U, and with the same U two codes differed by a quarter in one of our tests. Real carriers in such a crystal may hop as small polarons, which are left out.", "Coordinates of k are in the reciprocal axes of the conventional cell.", "The remaining notes are on the crystal's structure and ground state.", "The gap in r²SCAN+U may be too narrow, but a U on Mo or W can also open a gap in a crystal that is really a metal.", "The magnetic orders were compared without spin–orbit coupling, which is strong on W, and can change which is lowest.", "r²SCAN+U can choose the wrong magnetic order, or give one to a crystal that really has none.", "A U can give moments to a compound with one d electron that really has none, as it does the metal SrVO₃, and VO₂, whose ions really pair.", "With a U, an order of the d orbitals can distort a crystal far more than it really does."], "caution": "Some of these results are doubtful; see the notes after them.", "values": {"electron_mass_mₑ": 1.3, "electron_masses_by_direction_mₑ": {"at 4° from [01−1]": 0.81, "at 4° from the normal to the bc plane": 1.6, "along [011]": 2.2}, "electron_density_of_states_mass_mₑ": 0.83, "effective_density_of_conduction_states_at_300_K_per_cm3": 1.9e+19, "conduction_bottom_at": "zone-boundary point k = (0.5, 0, 0)", "distance_to_the_next_conduction_band_of_its_spin_eV": 0.35, "distance_to_the_conduction_bottom_of_the_other_spin_eV": 0.23, "hole_mass_mₑ": 28, "hole_masses_by_direction_mₑ": {"at 9° from [1−11]": 19, "at 17° from [011]": 26, "at 12° from [10−1]": "over 50"}, "hole_density_of_states_mass_mₑ": 15, "effective_density_of_valence_states_at_300_K_per_cm3": 1.5e+21, "valence_top_at": "near k = (0.25, −0.06, 0.2)", "distance_to_the_next_valence_band_of_its_spin_eV": 2.3, "distance_to_the_valence_top_of_the_other_spin_eV": 2.31}, "structure": {"cell": {"a": 6.076, "b": 6.087, "c": 6.431, "alpha": 71.53, "beta": 81.15, "gamma": 60.09}, "sites": [["K", "1a", 0, 0, 0], ["K", "2i", 0.3241, 0.334, 0.0016], ["Sr", "2i", 0.3311, 0.8384, 0.5001], ["W", "1g", 0, 0.5, 0.5], ["O", "2i", 0.0027, 0.7171, 0.6896], ["O", "2i", 0.2629, 0.5605, 0.319], ["O", "2i", 0.2825, 0.1546, 0.692]], "relaxed_in": "r²SCAN+U (U = 3 eV on W)", "starting_structure": "a calculated one from the Alexandria database"}, "ground_state": {"method": "r²SCAN+U", "program": "dft", "energy_above_hull_meV_per_atom": 59, "magnetic_order": "ferromagnetic", "kind_of_order_is_decided_in_this_method": false}, "notes_on_the_results": {"notes": ["The valence band comes within 0.02 eV of its top at the zone-boundary point k = (0.5, 0, 0) too.", "Holes, whose edge lies at a point near k = (0.25, −0.06, 0.2): 18.7 mₑ at 9° from [1−11], 26.4 at 17° from [011] and 59 at 12° from [10−1], with a harmonic mean of 27.8. Their band comes within 0.02 eV of that edge at the zone-boundary point k = (0.5, 0, 0), where the gap counts as direct. Their density-of-states mass, that of one band with both spins which would hold as many carriers as all their valleys do, is 15.1 mₑ. At the edge's own wavevector, the next band of its spin lies 2.47 eV lower. Among the states within 0.1 eV of the edge, that vertical distance falls to about 2.30 eV. The other spin's edge lies about 2.31 eV lower.", "The remaining notes are on the crystal's structure and ground state.", "The crystal's relaxation began in space group C2/m with 12 atoms in the primitive cell, and didn't keep that symmetry.", "The lowest calculated mixture of competing phases rests on the fitted energy of W, with which that metal's compounds are usually off by 0.1 eV for each of its atoms, and seldom by over 0.3. Alloys and other metal-rich compounds of W are left out in r²SCAN+U, and one of them might lower the mixture.", "The magnetic order is undecided, since the lowest states are too close to rank with confidence.", "The gap depends on the order: in r²SCAN+U and on the same k-points, another state, with opposed spins and no net moment, has a gap that is 0.11 eV wider."], "on_the_method": {"known_error": "We have no test on magnets or on bands as narrow as its holes', whose masses depend strongly on the functional and the U, and whose real carriers often hop as small polarons."}}, "run_times": {"this_property": ["r²SCAN+U single point with band energies, 6 runs (12 atoms, 216 k-points, spin-polarised): from 31 s (bands at 148 k-points) to 76 s (bands at 320 k-points) on 16 vCPUs (Intel Xeon), summing to 5.6 min.", "BoltzTraP2, band interpolation and Boltzmann transport (12 atoms, 4 bands, 640 irreducible k-points): 10 s on 4 vCPUs (AMD EPYC).", "Together these used 90 vCPU-minutes."]}}